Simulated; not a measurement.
{"formula": "Pt5In2S6", "space_group": "P2_1/c", "property": "relaxed structure and formation energy", "method": {"name": "r²SCAN", "program": "our DFT code", "known_error": "On compounds other than oxides and halides in our tests, it missed measured formation enthalpies by 0.06 eV per atom and volumes by 1.6% on average. Its competing phases and elements may have used any of our builds. Put on one zero, their energies agreed within 0.13 meV per atom in nine of ten, but about one magnetic run in fifty ended in another state."}, "notes": ["A learned potential took the relaxation's first steps, and DFT finished it. No distortion of lower symmetry was looked for, except any that an order of spins or orbitals brings, so the crystal may be unstable against one.", "The values with spin–orbit coupling rest on a further run, with no atom moved. All the others leave it out. In our tests on six compounds, our DFT code and VASP differed by 0.01 eV per atom on average in the coupling's effect on the formation energy.", "The hull is built from a list of measured and predicted phases of these elements, in the same method. Most of those were relaxed by a learned potential and then loosely by DFT, which in a few left the potential's cell as it was.", "In our tests the cohesive energies of 22 transition metals missed by 0.4 eV per atom on average, and a compound carries its elements' errors in proportion.", "A label such as Pt1 counts that element's sites, in the structure's order.", "The formation energy is relative to fcc Pt, tetragonal In and orthorhombic S₈.", "Our list of phases has no other structure of this formula, so none was compared."], "caution": "Some of these results are doubtful; see the notes after them.", "structure": {"cell": {"a": 6.904, "b": 6.987, "c": 12.383, "beta": 115.91}, "sites": [["Pt", "2a", 0, 0, 0], ["Pt", "4e", -0.0012, 0.0852, 0.2676], ["Pt", "4e", 0.5005, 0.1759, 0.7416], ["In", "4e", 0.3211, 0.6791, 0.9402], ["S", "4e", 0.1642, 0.1466, 0.8881], ["S", "4e", 0.2552, 0.0766, 0.1896], ["S", "4e", 0.2556, 0.5733, 0.1578]], "relaxed_in": "r²SCAN", "before_relaxation": {"source": "a guess, made by putting other elements into another crystal's structure, and relaxing or resizing it with learned potentials", "space_group": "P2_1/c", "cell": {"a": 6.906, "b": 6.983, "c": 12.258, "beta": 115.72}, "sites": [["Pt", "2a", 0, 0, 0], ["Pt", "4e", 0.0003, 0.0927, 0.2681], ["Pt", "4e", 0.5, 0.1686, 0.7414], ["In", "4e", 0.3131, 0.6743, 0.9369], ["S", "4e", 0.1697, 0.1382, 0.8878], ["S", "4e", 0.256, 0.0824, 0.1893], ["S", "4e", 0.2578, 0.5823, 0.1587]]}}, "values": {"formation_energy_eV_per_atom": -0.514, "energy_above_hull_meV_per_atom": 93, "cohesive_energy_eV_per_atom": 4.43, "band_gap_eV": 0.3, "gap_is_direct": false, "least_direct_gap_eV": 0.48, "density_g_per_cm3": 8.64, "volume_Å3_per_atom": 20.67, "magnetic_order": "none", "formation_energy_with_spin_orbit_eV_per_atom": -0.492, "band_gap_with_spin_orbit_eV": 0.27, "least_direct_gap_with_spin_orbit_eV": 0.46, "dimensions_of_bonding": 3, "is_polar": false, "nearest_neighbours_Å": {"Pt–S": 2.3, "Pt–In": 2.96}, "neighbours": {"Pt1": "4 S (2 at 2.30 and 2 at 2.37 Å), 2 Pt at 3.37 Å and 2 In at 3.45 Å [PtS₄ square, angles 82 to 98°]", "Pt2": "4 S (1 at 2.31, 2 at 2.36 and 1 at 2.39 Å) and 2 In at 2.96 and 3.04 Å [PtS₄ square, angles 80 to 97°]", "Pt3": "4 S (1 at 2.31, 2 at 2.33 and 1 at 2.37 Å) and 1 In at 3.00 Å [PtS₄ square, angles 82 to 98°]", "In": "4 Pt (3 at 2.96 to 3.04 and 1 at 3.45 Å), 1 S at 3.01 Å and 1 In at 3.37 Å [3 more S at 3.41 to 3.47 Å]", "S1": "3 Pt (1 at 2.36, 1 at 2.37 and 1 at 2.39 Å)", "S2": "4 Pt at 2.30 to 2.36 Å", "S3": "3 Pt (1 at 2.31, 1 at 2.33 and 1 at 2.37 Å) and 1 In at 3.01 Å"}, "lowest_mixture_of_other_formulas": [{"formula": "PtS", "space_group": "P4_2/mmc", "share_of_atoms": 0.615, "formation_energy_eV_per_atom": -0.546, "structure_is_from": "the Materials Project"}, {"formula": "In2S3", "space_group": "I4_1/amd", "share_of_atoms": 0.256, "formation_energy_eV_per_atom": -0.767, "structure_is_from": "the Materials Project"}, {"formula": "Pt3In2", "space_group": "P6_3/mmc", "share_of_atoms": 0.128, "formation_energy_eV_per_atom": -0.583, "structure_is_from": "the Materials Project"}], "energy_above_that_mixture_meV_per_atom": 93}, "notes_on_the_results": {"notes": ["With a gap as narrow as this crystal's, r²SCAN can put the wrong valley lowest, as it does in Ge.", "Through their 4 S, Pt1 and Pt3 each share edges with 2 Pt, and corners with 6 Pt (Pt–S–Pt 105 to 127°). Through its 4 S, Pt2 shares an edge with 1 Pt, and corners with 7 Pt (Pt–S–Pt 96 to 119°). That count leaves out In.", "The relaxed crystal is itself among the listed phases, one built by analogy with a form of Tl₂Pt₅S₆.", "No moments survive from a start with parallel spins.", "The band gap is indirect, from the zone-boundary point k = (0.5, 0, 0) to a point near k = (0.42, 0, −0.63). At their nearest, the two edges' k-points lie 0.19 Å⁻¹ apart. The least direct gap lies at a point near k = (0.46, 0, −0.77). Here k is in the reciprocal axes of the conventional cell.", "In r²SCAN, a gap as narrow as this crystal's is often half the real one, or less."]}, "run_times": {"relaxation_and_ground_state": ["The learned potential PET-MAD, first guess at the structure, which DFT may not use (26 atoms): 11 s on 4 vCPUs (Intel Xeon).", "Our DFT code, r²SCAN single point, 3 runs (26 atoms): from 9 s (90 k-points) to 19 s (96 k-points) on 16 vCPUs (AMD EPYC), summing to 41 s.", "Our DFT code, r²SCAN single point (26 atoms, 24 k-points): 16 s on 4 vCPUs (AMD EPYC).", "Our DFT code, r²SCAN relaxation (26 atoms, 36 k-points, 7 steps): 22 s on 16 vCPUs (AMD EPYC).", "Our DFT code, r²SCAN single point with band energies, 4 runs (26 atoms, 48 k-points): from 13 s (bands at 11 k-points) to 31 s (bands at 97 k-points) on 16 vCPUs, summing to 79 s.", "Our DFT code, r²SCAN+SOC single point with band energies (26 atoms, 24 k-points, bands at 14 k-points): 29 s on 16 vCPUs (AMD EPYC).", "Together these used 47 vCPU-minutes."]}}